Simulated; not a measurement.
{"formula": "K3CaCe2O6", "space_group": "C2/m", "property": "magnetic ground state among collinear orders", "method": {"name": "r²SCAN+U (U = 1 eV on Ce)", "program": "dft", "known_error": "On oxides and halides of Ce and uranium we have tested it on only two measured magnets, which are too few to give its error."}, "notes": ["The moments are spins alone, and a site's is that within a sphere whose radius is about 0.4 of its atom's shortest bond.", "The polarisation is averaged over about 0.1 eV.", "The electrons with a U may settle in several states, and this is the lowest that a search found in this cell. The moment on Ce is the spin alone, without the orbital moment, which opposes the spin and is usually larger."], "caution": "Some of these results are doubtful; see the notes after them.", "structure": {"cell": {"a": 6.17, "b": 10.685, "c": 6.518, "beta": 108.35}, "sites": [["K", "2a", 0, 0, 0], ["K", "4g", 0, 0.3381, 0], ["Ca", "2d", 0, 0.5, 0.5], ["Ce", "4h", 0, 0.1669, 0.5], ["O", "4i", 0.2197, 0, 0.6895], ["O", "8j", 0.2352, 0.3281, 0.6902]], "relaxed_in": "r²SCAN+U (U = 1 eV on Ce)", "starting_structure": "a calculated one from the Alexandria database"}, "values": {"magnetic_order": "ferromagnetic", "kind_of_order_is_decided_in_this_method": false, "net_moment_μB_per_formula_unit": 1.0, "magnetisation_T": 0.057, "site_moments_μB": {"Ce": 0.49}, "spin_polarisation_at_fermi_level_percent": 100, "whole_band_gap_of_the_insulating_spin_eV": 4.16, "list_of_orders": [{"order": "parallel spins", "energy_meV_per_magnetic_atom": 0}, {"order": "spins opposed in none of the Ce–Ce pairs at 3.56 Å and all at 6.52 Å", "energy_meV_per_magnetic_atom": 0.0}, {"order": "spins opposed in 1/3 of the Ce–Ce pairs at 3.56 Å and none at 6.52 Å", "energy_meV_per_magnetic_atom": 5.0}, {"order": "spins opposed in 1/3 of the Ce–Ce pairs at 3.56 Å and all at 6.52 Å", "energy_meV_per_magnetic_atom": 5.0}, {"order": "spins opposed in all of the Ce–Ce pairs at 3.56 Å and half at 6.52 Å", "energy_meV_per_magnetic_atom": 19.9}]}, "ground_state": {"method": "r²SCAN+U", "program": "dft", "energy_above_hull_meV_per_atom": 0}, "notes_on_the_results": {"notes": ["By their coarse meshes of k-points, the list's energies can be several meV off.", "The magnetic order is undecided, since the lowest states are too close to rank with confidence. One of them has opposed spins and no net moment, and the values are for another.", "This is the lowest state found from 14 collinear starts. The list's distances and energies, per Ce, are from rougher runs with fewer k-points, on the structure relaxed from parallel spins. With the full k-points, and relaxed only where that promised a gain, the best other state lies within 0.1 meV per Ce of it. The list leaves out further states, from +5.1 up.", "The ground state's Fermi level lies about 0.1 eV above a gap of about 2.4 eV, with 1 electron between them for every 12 atoms, and about 0.1 eV below a gap of about 1.0 eV, with 1 hole between them for every 12 atoms. It is a half-metal, with its gap in the minority spin.", "The crystal comes out as a metal with its U, which suits insulators: a U favours moments, and an order of charges or orbitals that would open a gap can be missed."]}}